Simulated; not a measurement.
{"formula": "Tl2CS3", "space_group": "C2/c", "property": "orbital make-up of the electronic states", "method": {"name": "r²SCAN+rVV10, with Löwdin's projections of the states", "program": "our DFT code", "known_error": "In our tests on 61 crystals, our DFT code and VASP agreed within 0.05 eV on a centre and 1 point on a share nine times in ten, but another choice of orbitals often changes a share by 10 to 60% of itself, and typically moves a centre by 0.1 eV, or by 0.3 for an early metal's d and 0.7 for a metal's p."}, "notes": ["Our DFT code projects the states on free atoms' orbitals, made orthogonal by Löwdin's method, and our own script averages over energy, so counts and shares are approximate.", "A shell's centre is the mean energy of the middle 80% of its filled states, over all its element's atoms, and its marks are the means around their 10% and 90% points. Its count includes its share of the bonds, so a formally empty shell has one too.", "Energies are from the valence-band top, and states are counted down to −17 eV. A shell may have gaps between its marks, so its centre is a mean and needn't be a level. Weight in a distant band can pull a mark far out, and the centre too.", "The shares of the highest filled and the lowest empty state are means over any states that are degenerate with them. Those within 0.3 eV can differ, since a flatter band nearby can outweigh that state.", "The rest of the states lies in shells that aren't named, such as most elements' outer s, or in no orbital, as between the atoms.", "These states are calculated without spin–orbit coupling, which would split Tl 6p.", "The remaining notes are on the crystal's structure and ground state.", "The gap in r²SCAN+rVV10 is typically 20 to 30% too narrow, by our tests."], "values": {"filled_shells": {"Tl 6s": {"electrons_per_atom": 1.9, "centre_eV": -4.06, "lower_mark_eV": -6.2, "upper_mark_eV": -0.7}, "Tl 6p": {"electrons_per_atom": 1.0, "centre_eV": null, "lower_mark_eV": null, "upper_mark_eV": -0.7}, "C 2p": {"electrons_per_atom": 3.1, "centre_eV": null, "lower_mark_eV": null, "upper_mark_eV": -3.3}, "S 3p": {"electrons_per_atom": 4.3, "centre_eV": -2.57, "lower_mark_eV": -6.8, "upper_mark_eV": -0.3}}, "shares_within_0.3_eV_of_the_valence_band_top_percent": {"S 3p": 81, "Tl 6s": 12, "Tl 6p": 4, "C 2p": 1, "the rest": 1}, "shares_within_0.3_eV_of_the_conduction_band_bottom_percent": {"C 2p": 40, "S 3p": 30, "Tl 6p": 22, "Tl 6s": 1, "the rest": 7}, "shares_of_the_highest_filled_state_percent": {"S 3p": 76, "Tl 6s": 19, "Tl 6p": 2, "C 2p": 1, "the rest": 1}, "shares_of_the_lowest_empty_state_percent": {"C 2p": 40, "Tl 6p": 28, "S 3p": 25, "Tl 6s": 1, "the rest": 7}}, "structure": {"cell": {"a": 11.365, "b": 6.227, "c": 9.114, "beta": 118.24}, "sites": [["Tl", "8f", 0.1614, 0.1761, 0.13], ["C", "4e", 0, 0.5456, 0.25], ["S", "4e", 0, 0.8219, 0.25], ["S", "8f", 0.1127, 0.4064, 0.4213]], "relaxed_in": "r²SCAN+rVV10", "starting_structure": "a calculated one from the Materials Project"}, "ground_state": {"method": "r²SCAN+rVV10", "program": "our DFT code", "energy_above_hull_meV_per_atom": 90, "magnetic_order": "none"}, "notes_on_the_results": {"notes": ["Part of Tl 6p lies far down, among the s bands, which pull its lower mark down to −13.1 eV, and can pull its centre too, which comes out at −4.03 eV, so neither is given as a value.", "Part of C 2p lies far down, among the s bands, which pull its lower mark down to −13.2 eV, and can pull its centre too, which comes out at −7.36 eV, so neither is given as a value."]}, "run_times": {"this_property": ["Our DFT code, r²SCAN+rVV10 single point with density of states (12 atoms, 5×5×5 k-mesh, 11×11×11 k-mesh for the density of states): 35 s on 16 vCPUs (AMD EPYC)."]}}